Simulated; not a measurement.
{"material": "Hf₂Cu on F-terminated diamond(001)", "family": "contacts to diamond", "design": {"semiconductor": "diamond", "face": "(001)", "contact": "Hf2Cu", "termination": "F"}, "name": "Hf₂Cu on F-terminated diamond(001)", "semiconductor": "diamond", "semiconductor_face": "(001)", "contact": "Hf2Cu", "contact_structure": "relaxed from COD 1524980", "contact_space_group": "I4/mmm", "spin": "none, so any magnetic order is left out", "terminating_element": "F", "segregated_element": null, "method": "Periodic cells of alternating semiconductor and contact, each with two interfaces and its own orientation of the contact, which takes the strain. The learned potential PET-MAD chose each cell's endings and arrangement. Our DFT code then relaxed all but the semiconductor's middle in r²SCAN (PAW, 480 eV). A barrier joins r²SCAN's Fermi level to the bulk's HSE06 band edges through the electrostatic potential in that middle, with spin–orbit coupling in the valence edge. It and the interface energy are means of the cell's two interfaces. The interface energy is against the bulk semiconductor and the strained contact, whose strain energy is the learned potential's, at the chemical potentials given, which are in the middle of any range that is left free, and against the pure element for any added atoms. That with no reservoir has each cell at the potentials that favour it least, of those that the two crystals allow. A relaxation has settled once its forces are under 0.12 eV/Å and the next step promises under 0.03 eV, or once they are under 0.35 eV/Å and two steps have gained under 0.03 eV.", "check_against_measurements": {"summary": "This method failed its comparison with measurements on such contacts. Against published hole barriers of 38 contacts on bare or terminated diamond, it was 0.62 eV off (root mean square), and 0.31 eV too high on average. The difference between two contacts or terminations was 0.66 eV off, which ties with the 0.67 eV of predicting none. Compounds and interface energies are unchecked. That comparison came before terminated faces were made to keep their order, and a rerun of most of those cases was no better. The calculated gap is 5.30 eV, against a measured 5.47 (as quoted by Baumann and Nemanich, Journal of Applied Physics 83, 2072, 1998). So these values are this method's, and aren't known to be a real contact's.", "properties": {}}, "notes": ["with one cell, the barrier is that of the arrangement found, and another search could give a different one", "the interface energy includes the added atoms' binding, against their own gas or crystal, so it can be negative", "every interface is clean and at 0 K; the search lets the outer 3 to 4 Å of each crystal mix, which for a reactive metal can take up most or all of the contact, as that may be only 11 Å thick", "the search is short and can miss the lowest arrangement, and the barriers have no image lowering or band bending", "the k-mesh is shifted to leave out the zone's centre, so states at a band's very edge aren't sampled; a negative barrier means that the Fermi level lies in the band, and its size is rough", "VASP supplied the band edges' small steps from the k-mesh to the true extrema, and the spin–orbit shift", "each face has one terminating atom for each of its outer atoms, and the search favoured arrangements that keep that layer on it under the contact"], "caution": "Some of these results are doubtful; see the notes after them.", "electron_barrier_eV": 0.68, "hole_barrier_eV": 4.62, "hse06_band_gap_eV": 5.3, "interface_energy_J_per_m2": -2.33, "interface_energy_with_no_reservoir_J_per_m2": -2.14, "values_are": "means over the cells", "cells_without_a_result": 0, "barrier_standard_error_eV": 0.23, "barrier_standard_error_is": "from the 0.23 eV by which such a contact's cells usually scatter", "chemical_potentials_against_the_elements_eV": {"C": 0.0, "Hf": -0.12, "Cu": -0.23}, "cells": [{"contact_face": "(001)", "contact_strains_percent": [0.8, 0.8], "area_angstrom2": 50.7, "formula": "C152Cu10F16Hf30", "electron_barrier_eV": 0.68, "hole_barrier_eV": 4.62, "interface_energy_J_per_m2": -2.33, "k_mesh": [4, 4, 1], "largest_force_eV_per_angstrom": 0.331, "relaxation_settled": false, "thickest_mixed_layer_angstrom": 0.0, "contact_atoms": 40, "contact_atoms_over_3.6_angstrom_from_the_semiconductors": 40, "structure_from_the_learned_potential": {"lattice_angstrom": [[5.035, 5.035, 0.0], [-5.035, 5.035, 0.0], [-0.241, -3.296, 35.93]], "species": ["Hf", "Hf", "Hf", "Hf", "Hf", "Hf", "Hf", "Hf", "Hf", "Hf", "F", "F", "F", "F", "F", "F", "F", "F", "C", "C", "C", "C", "C", "C", "C", "C", "C", "C", "C", "C", "C", "C", "C", "C", "C", "C", "C", "C", "C", "C", "C", "C", "C", "C", "C", "C", "C", "C", "C", "C", "C", "C", "C", "C", "C", "C", "C", "C", "C", "C", "C", "C", "C", "C", "C", "C", "C", "C", "C", "C", "C", "C", "C", "C", "C", "C", "C", "C", "C", "C", "C", "C", "C", "C", "C", "C", "C", "C", "C", "C", "C", "C", "C", "C", "C", "C", "C", "C", "C", "C", "C", "C", "C", "C", "C", "C", "C", "C", "C", "C", "C", "C", "C", "C", "C", "C", "C", "C", "C", "C", "C", "C", "C", "C", "C", "C", "C", "C", "C", "C", "C", "C", "C", "C", "C", "C", "C", "C", "C", "C", "C", "C", "C", "C", "C", "C", "C", "C", "C", "C", "C", "C", "C", "C", "C", "C", "C", "C", "C", "C", "C", "C", "C", "C", "C", "C", "C", "C", "C", "C", "F", "F", "F", "F", "F", "F", "F", "F", "Hf", "Hf", "Hf", "Hf", "Hf", "Hf", "Hf", "Hf", "Hf", "Hf", "Cu", "Cu", "Cu", "Cu", "Cu", "Hf", "Hf", "Hf", "Hf", "Hf", "Hf", "Hf", "Hf", "Hf", "Hf", "Cu", "Cu", "Cu", "Cu", "Cu"], "cartesian_positions_angstrom": [[2.524, 3.799, -13.545], [-3.514, 5.799, -13.511], [0.525, 7.828, -13.513], [-1.506, 1.799, -13.512], [-0.51, 4.805, -13.512], [4.519, 4.817, -11.584], [0.527, 2.78, -11.582], [-1.494, 6.839, -11.574], [1.503, 5.798, -11.575], [-2.513, 3.801, -11.559], [1.253, 7.524, -9.242], [-1.252, 5.068, -9.243], [-1.271, 7.568, -9.226], [-3.786, 5.037, -9.23], [1.27, 5.029, -9.22], [-1.25, 2.534, -9.22], [1.27, 2.543, -9.21], [3.769, 5.003, -9.206], [1.258, 7.103, -7.907], [-1.261, 5.491, -7.91], [-1.258, 7.096, -7.902], [-3.778, 5.486, -7.906], [-1.26, 2.072, -7.901], [1.26, 2.06, -7.895], [1.258, 5.497, -7.897], [3.774, 5.497, -7.891], [-0.002, 7.482, -7.135], [-0.003, 5.105, -7.138], [0.001, 2.447, -7.133], [-2.517, 5.105, -7.14], [-2.516, 7.482, -7.134], [2.515, 7.488, -7.134], [0.0, 0.072, -7.133], [2.516, 5.109, -7.127], [-0.002, 3.777, -6.313], [2.516, 3.775, -6.312], [0.001, 8.812, -6.314], [-2.517, 3.782, -6.31], [-0.004, 6.292, -6.148], [-2.519, 6.292, -6.147], [2.516, 6.301, -6.142], [0.0, 1.261, -6.144], [-1.259, 3.777, -5.384], [1.258, 8.812, -5.384], [1.256, 3.773, -5.384], [3.776, 3.774, -5.386], [1.254, 6.294, -5.29], [-1.26, 1.263, -5.29], [-1.261, 6.291, -5.291], [-3.776, 6.29, -5.292], [-1.259, 2.53, -4.447], [-1.259, 5.025, -4.447], [1.258, 2.523, -4.45], [-3.776, 5.026, -4.448], [-1.259, 7.56, -4.449], [1.259, 7.562, -4.448], [3.779, 5.026, -4.449], [1.257, 5.025, -4.449], [0.0, 0.0, -3.561], [0.0, 2.518, -3.561], [-2.518, 2.518, -3.561], [-2.518, 5.036, -3.561], [2.518, 2.518, -3.561], [2.518, 5.036, -3.561], [0.0, 5.036, -3.561], [0.0, 7.553, -3.561], [0.0, 1.259, -2.67], [0.0, 3.777, -2.67], [-2.518, 3.777, -2.67], [-2.518, 6.294, -2.67], [2.518, 3.777, -2.67], [2.518, 6.294, -2.67], [0.0, 6.294, -2.67], [0.0, 8.812, -2.67], [-3.777, 3.777, -1.78], [1.259, 1.259, -1.78], [-1.259, 1.259, -1.78], [-1.259, 3.777, -1.78], [-1.259, 6.294, -1.78], [3.777, 3.777, -1.78], [1.259, 3.777, -1.78], [1.259, 6.294, -1.78], [-3.777, 5.036, -0.89], [1.259, 2.518, -0.89], [-1.259, 2.518, -0.89], [-1.259, 5.036, -0.89], [-1.259, 7.553, -0.89], [3.777, 5.036, -0.89], [1.259, 5.036, -0.89], [1.259, 7.553, -0.89], [-2.518, 2.518, 0.0], [-2.518, 5.036, 0.0], [0.0, 0.0, 0.0], [0.0, 2.518, 0.0], [0.0, 5.036, 0.0], [0.0, 7.553, 0.0], [2.518, 2.518, 0.0], [2.518, 5.036, 0.0], [-2.518, 3.777, 0.89], [-2.518, 6.294, 0.89], [0.0, 1.259, 0.89], [0.0, 3.777, 0.89], [0.0, 6.294, 0.89], [0.0, 8.812, 0.89], [2.518, 3.777, 0.89], [2.518, 6.294, 0.89], [-1.259, 1.259, 1.78], [-1.259, 3.777, 1.78], [-3.777, 3.777, 1.78], [1.259, 1.259, 1.78], [1.259, 3.777, 1.78], [1.259, 6.294, 1.78], [-1.259, 6.294, 1.78], [3.777, 3.777, 1.78], [-1.259, 2.518, 2.67], [-1.259, 5.036, 2.67], [-3.777, 5.036, 2.67], [1.259, 2.518, 2.67], [1.259, 5.036, 2.67], [1.259, 7.553, 2.67], [-1.259, 7.553, 2.67], [3.777, 5.036, 2.67], [0.0, 0.0, 3.561], [0.0, 2.518, 3.561], [-2.518, 2.518, 3.561], [-2.518, 5.036, 3.561], [2.518, 2.518, 3.561], [2.518, 5.036, 3.561], [0.0, 5.036, 3.561], [0.0, 7.553, 3.561], [-2.531, 6.294, 4.446], [-2.529, 3.777, 4.448], [0.006, 1.258, 4.447], [0.01, 6.297, 4.449], [0.01, 8.81, 4.446], [2.512, 3.777, 4.445], [0.012, 3.777, 4.448], [2.508, 6.294, 4.447], [-1.259, 3.778, 5.289], [3.778, 3.781, 5.288], [-1.262, 6.296, 5.289], [-1.261, 1.256, 5.29], [1.256, 8.813, 5.384], [1.264, 3.777, 5.385], [1.261, 6.295, 5.385], [1.254, 1.257, 5.384], [-1.258, 7.557, 6.142], [-1.26, 5.038, 6.148], [-1.26, 2.517, 6.141], [3.776, 5.036, 6.15], [1.262, 2.516, 6.314], [-3.776, 5.034, 6.314], [1.262, 5.037, 6.314], [1.258, 7.554, 6.312], [-0.069, 5.034, 7.132], [-0.073, 2.515, 7.13], [-2.448, 5.037, 7.138], [-2.443, 7.555, 7.136], [4.965, 5.034, 7.139], [-0.072, 7.552, 7.134], [-2.446, 2.518, 7.135], [2.589, 5.038, 7.142], [-0.459, 1.258, 7.9], [-0.456, 3.776, 7.893], [-2.057, 6.296, 7.896], [2.978, 3.777, 7.901], [-0.454, 8.807, 7.911], [-0.448, 6.291, 7.905], [-2.067, 3.777, 7.907], [2.974, 6.299, 7.907], [-2.532, 6.303, 9.211], [0.025, 3.767, 9.208], [0.01, 1.261, 9.223], [0.015, 6.295, 9.221], [2.514, 3.768, 9.225], [-2.531, 3.77, 9.224], [-0.017, 8.803, 9.239], [2.547, 6.303, 9.238], [1.274, 7.553, 11.566], [3.27, 3.536, 11.572], [-0.724, 1.5, 11.576], [-2.747, 5.556, 11.585], [0.254, 4.516, 11.584], [2.285, 5.55, 13.51], [0.27, 9.553, 13.512], [-0.725, 6.548, 13.512], [-1.754, 3.522, 13.512], [1.278, 2.517, 13.541], [-0.744, 1.5, 15.186], [3.296, 3.534, 15.187], [-2.745, 5.532, 15.182], [1.28, 7.55, 15.216], [0.266, 4.54, 15.184], [0.271, 9.57, 16.915], [-0.741, 6.545, 16.914], [-1.739, 3.522, 16.915], [2.284, 5.533, 16.921], [1.277, 2.517, 16.917], [-0.731, 1.508, 19.011], [3.292, 3.518, 19.011], [-2.749, 5.537, 19.009], [1.279, 7.557, 19.007], [0.266, 4.532, 19.011], [-1.737, 3.518, 20.731], [2.285, 5.54, 20.694], [1.271, 2.523, 20.731], [0.265, 9.558, 20.731], [-0.728, 6.555, 20.734]]}, "structure_relaxed_in_r2scan": {"lattice_angstrom": [[5.035, 5.035, 0.0], [-5.035, 5.035, 0.0], [-0.227, -3.269, 38.422]], "species": ["Hf", "Hf", "Hf", "Hf", "Hf", "Hf", "Hf", "Hf", "Hf", "Hf", "F", "F", "F", "F", "F", "F", "F", "F", "C", "C", "C", "C", "C", "C", "C", "C", "C", "C", "C", "C", "C", "C", "C", "C", "C", "C", "C", "C", "C", "C", "C", "C", "C", "C", "C", "C", "C", "C", "C", "C", "C", "C", "C", "C", "C", "C", "C", "C", "C", "C", "C", "C", "C", "C", "C", "C", "C", "C", "C", "C", "C", "C", "C", "C", "C", "C", "C", "C", "C", "C", "C", "C", "C", "C", "C", "C", "C", "C", "C", "C", "C", "C", "C", "C", "C", "C", "C", "C", "C", "C", "C", "C", "C", "C", "C", "C", "C", "C", "C", "C", "C", "C", "C", "C", "C", "C", "C", "C", "C", "C", "C", "C", "C", "C", "C", "C", "C", "C", "C", "C", "C", "C", "C", "C", "C", "C", "C", "C", "C", "C", "C", "C", "C", "C", "C", "C", "C", "C", "C", "C", "C", "C", "C", "C", "C", "C", "C", "C", "C", "C", "C", "C", "C", "C", "C", "C", "C", "C", "C", "C", "F", "F", "F", "F", "F", "F", "F", "F", "Hf", "Hf", "Hf", "Hf", "Hf", "Hf", "Hf", "Hf", "Hf", "Hf", "Cu", "Cu", "Cu", "Cu", "Cu", "Hf", "Hf", "Hf", "Hf", "Hf", "Hf", "Hf", "Hf", "Hf", "Hf", "Cu", "Cu", "Cu", "Cu", "Cu"], "cartesian_positions_angstrom": [[2.515, 3.777, -14.911], [-3.527, 5.792, -14.912], [0.501, 7.805, -14.913], [-1.513, 1.762, -14.912], [-0.505, 4.785, -14.913], [4.53, 4.784, -12.92], [0.501, 2.77, -12.92], [-1.512, 6.799, -12.92], [1.508, 5.791, -12.92], [-2.52, 3.778, -12.925], [1.254, 7.562, -9.21], [-1.261, 5.033, -9.208], [-1.259, 7.566, -9.207], [-3.783, 5.037, -9.21], [1.265, 5.035, -9.208], [-1.261, 2.519, -9.208], [1.264, 2.521, -9.204], [3.774, 5.034, -9.208], [1.257, 7.105, -7.937], [-1.259, 5.488, -7.936], [-1.258, 7.104, -7.938], [-3.78, 5.484, -7.939], [-1.259, 2.066, -7.94], [1.258, 2.067, -7.935], [1.261, 5.488, -7.936], [3.777, 5.481, -7.937], [-0.001, 7.472, -7.128], [0.001, 5.113, -7.131], [-0.002, 2.44, -7.133], [-2.52, 5.114, -7.131], [-2.517, 7.473, -7.132], [2.518, 7.473, -7.132], [-0.001, 0.075, -7.131], [2.518, 5.114, -7.13], [-0.0, 3.774, -6.315], [2.519, 3.776, -6.318], [0.001, 8.812, -6.313], [-2.518, 3.775, -6.318], [0.002, 6.293, -6.149], [-2.517, 6.296, -6.148], [2.521, 6.295, -6.148], [0.002, 1.258, -6.15], [-1.26, 3.775, -5.39], [1.261, 8.813, -5.389], [1.26, 3.776, -5.389], [3.775, 3.777, -5.388], [1.26, 6.294, -5.294], [-1.256, 1.257, -5.295], [-1.257, 6.295, -5.294], [-3.775, 6.294, -5.296], [-1.258, 2.525, -4.452], [-1.259, 5.025, -4.45], [1.258, 2.524, -4.45], [-3.777, 5.028, -4.451], [-1.259, 7.562, -4.448], [1.259, 7.563, -4.45], [3.777, 5.027, -4.448], [1.259, 5.027, -4.448], [0.0, 0.0, -3.561], [0.0, 2.518, -3.561], [-2.518, 2.518, -3.561], [-2.518, 5.036, -3.561], [2.518, 2.518, -3.561], [2.518, 5.036, -3.561], [0.0, 5.036, -3.561], [0.0, 7.553, -3.561], [0.0, 1.259, -2.67], [0.0, 3.777, -2.67], [-2.518, 3.777, -2.67], [-2.518, 6.294, -2.67], [2.518, 3.777, -2.67], [2.518, 6.294, -2.67], [0.0, 6.294, -2.67], [0.0, 8.812, -2.67], [-3.777, 3.777, -1.78], [1.259, 1.259, -1.78], [-1.259, 1.259, -1.78], [-1.259, 3.777, -1.78], [-1.259, 6.294, -1.78], [3.777, 3.777, -1.78], [1.259, 3.777, -1.78], [1.259, 6.294, -1.78], [-3.777, 5.036, -0.89], [1.259, 2.518, -0.89], [-1.259, 2.518, -0.89], [-1.259, 5.036, -0.89], [-1.259, 7.553, -0.89], [3.777, 5.036, -0.89], [1.259, 5.036, -0.89], [1.259, 7.553, -0.89], [-2.518, 2.518, 0.0], [-2.518, 5.036, 0.0], [0.0, 0.0, 0.0], [0.0, 2.518, 0.0], [0.0, 5.036, 0.0], [0.0, 7.553, 0.0], [2.518, 2.518, 0.0], [2.518, 5.036, 0.0], [-2.518, 3.777, 0.89], [-2.518, 6.294, 0.89], [0.0, 1.259, 0.89], [0.0, 3.777, 0.89], [0.0, 6.294, 0.89], [0.0, 8.812, 0.89], [2.518, 3.777, 0.89], [2.518, 6.294, 0.89], [-1.259, 1.259, 1.78], [-1.259, 3.777, 1.78], [-3.777, 3.777, 1.78], [1.259, 1.259, 1.78], [1.259, 3.777, 1.78], [1.259, 6.294, 1.78], [-1.259, 6.294, 1.78], [3.777, 3.777, 1.78], [-1.259, 2.518, 2.67], [-1.259, 5.036, 2.67], [-3.777, 5.036, 2.67], [1.259, 2.518, 2.67], [1.259, 5.036, 2.67], [1.259, 7.553, 2.67], [-1.259, 7.553, 2.67], [3.777, 5.036, 2.67], [0.0, 0.0, 3.561], [0.0, 2.518, 3.561], [-2.518, 2.518, 3.561], [-2.518, 5.036, 3.561], [2.518, 2.518, 3.561], [2.518, 5.036, 3.561], [0.0, 5.036, 3.561], [0.0, 7.553, 3.561], [-2.528, 6.294, 4.451], [-2.525, 3.777, 4.449], [0.01, 1.259, 4.452], [0.009, 6.294, 4.447], [0.008, 8.812, 4.449], [2.508, 3.776, 4.449], [0.011, 3.777, 4.448], [2.508, 6.295, 4.447], [-1.257, 3.77, 5.289], [3.776, 3.771, 5.288], [-1.257, 6.292, 5.288], [-1.261, 1.255, 5.29], [1.26, 8.815, 5.385], [1.259, 3.778, 5.389], [1.258, 6.294, 5.384], [1.26, 1.26, 5.392], [-1.261, 7.55, 6.14], [-1.258, 5.031, 6.138], [-1.258, 2.513, 6.142], [3.778, 5.03, 6.141], [1.26, 2.52, 6.309], [-3.777, 5.034, 6.311], [1.261, 5.038, 6.31], [1.261, 7.555, 6.308], [-0.077, 5.041, 7.126], [-0.076, 2.522, 7.124], [-2.437, 5.035, 7.126], [-2.44, 7.554, 7.126], [4.957, 5.035, 7.13], [-0.079, 7.556, 7.128], [-2.437, 2.519, 7.132], [2.597, 5.039, 7.128], [-0.449, 1.264, 7.921], [-0.446, 3.78, 7.92], [-2.065, 6.296, 7.923], [2.968, 3.777, 7.921], [-0.453, 8.813, 7.927], [-0.451, 6.296, 7.924], [-2.062, 3.779, 7.924], [2.972, 6.294, 7.926], [-2.527, 6.306, 9.198], [0.012, 3.778, 9.195], [0.005, 1.258, 9.201], [0.004, 6.289, 9.197], [2.514, 3.786, 9.2], [-2.514, 3.782, 9.2], [0.007, 8.814, 9.199], [2.52, 6.292, 9.202], [1.281, 7.558, 12.558], [3.295, 3.532, 12.554], [-0.733, 1.514, 12.554], [-2.747, 5.544, 12.555], [0.273, 4.538, 12.555], [2.288, 5.544, 14.536], [0.274, 9.573, 14.536], [-0.734, 6.552, 14.535], [-1.74, 3.53, 14.535], [1.281, 2.523, 14.534], [-0.733, 1.517, 16.226], [3.294, 3.529, 16.226], [-2.748, 5.545, 16.226], [1.281, 7.558, 16.225], [0.273, 4.537, 16.225], [0.274, 9.572, 17.968], [-0.733, 6.551, 17.968], [-1.741, 3.53, 17.968], [2.288, 5.544, 17.967], [1.281, 2.523, 17.968], [-0.734, 1.516, 20.062], [3.295, 3.53, 20.062], [-2.748, 5.544, 20.062], [1.281, 7.558, 20.062], [0.274, 4.537, 20.062], [-1.741, 3.53, 21.803], [2.288, 5.544, 21.804], [1.281, 2.523, 21.803], [0.274, 9.573, 21.803], [-0.734, 6.551, 21.803]]}}], "notes_on_the_results": {"notes": ["the relaxation of cell 1 stopped before it had settled, so those values aren't a fully relaxed interface's", "the search could add or remove atoms at the chemical potentials given, as if from a reservoir, and the interface energy includes what that gained; had the two crystals been their only source, with pure elements left over, the same cells would give −2.14 J/m², or less if those elements reacted in turn"]}, "run_times": ["structure search with the learned potential PET-MAD (208 atoms): 1,562 s on 16 vCPUs (AMD EPYC).", "r²SCAN relaxation in our DFT code (208 atoms): 979 s on 16 vCPUs (Intel Xeon).", "r²SCAN single point in our DFT code (208 atoms): 1,717 s on 16 vCPUs (AMD EPYC)."]}